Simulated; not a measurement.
{"formula": "Ni3Ga2Al", "space_group": "P-3m1", "property": "electric field gradients and quadrupole couplings", "method": {"name": "r²SCAN", "program": "dft", "known_error": "In our tests on 74 crystals, 83 quadrupole couplings of various elements lay typically 10% from the measured ones, and within 25% four times in five, though small ones can be far off."}, "notes": ["The gradients are for atoms at rest. Vzz is the tensor's principal value of largest size. A coupling is the size of eQVzz/h, for the isotope's tabulated quadrupole moment Q (Stone, IAEA, INDC(NDS)-0833, 2021). A site's number counts its element's sites in the structure's order."], "caution": "Some of these results are doubtful; see the notes after them.", "structure": {"cell": {"a": 4.061, "c": 4.976}, "sites": [["Ni", "1a", 0, 0, 0], ["Ni", "2d", "1/3", "2/3", 0.3293], ["Ga", "2d", "1/3", "2/3", 0.8275], ["Al", "1b", 0, 0, 0.5]], "relaxed_in": "r²SCAN", "starting_structure": "a calculated one from the Alexandria database"}, "values": {"sites": {"Ni1": {"Vzz_1e21_V_per_m2": null}, "Ni2": {"Vzz_1e21_V_per_m2": null}, "Ga": {"Vzz_1e21_V_per_m2": 0.36, "asymmetry": 0.0, "isotope": "69Ga", "quadrupole_coupling_size_MHz": 1.49, "highest_NQR_line_MHz": 0.743}, "Al": {"Vzz_1e21_V_per_m2": -0.17, "asymmetry": 0.0, "Vzz_axis": "along c (towards a neighbouring Ni)", "isotope": "27Al", "quadrupole_coupling_size_MHz": 0.62, "highest_NQR_line_MHz": 0.186}}}, "ground_state": {"method": "r²SCAN", "program": "dft", "energy_above_hull_meV_per_atom": 24, "magnetic_order": "none"}, "notes_on_the_results": {"notes": ["In 10²¹ V/m², Vzz comes out as +0.13 (asymmetry 0.00) at Ni1 and +0.05 (asymmetry 0.00) at Ni2. That isn't given as a value, since it changes much with the k-points.", "At Al, a coarser mesh of k-points changes the gradient by 8%.", "By Löwdin's projections, Al's p orbital along the axis of Vzz holds 0.81 electrons, and the two across it 0.79 each on average. These counts move charge from anions to cations, so they compare only between sites with like neighbours, and to about 0.03 electron. In our tests an imbalance of under 0.2 electron followed the gradient poorly.", "At Ga, a coarser mesh of k-points may change the gradient by up to a quarter, or by 0.04 × 10²¹ V/m² where it is small."]}, "run_times": {"this_property": ["r²SCAN single point with electric field gradients (6 atoms, 6,174 k-points): 17 s on 16 vCPUs (AMD EPYC).", "r²SCAN single point with electric field gradients (6 atoms, 3,159 k-points): 24 s on 4 vCPUs (AMD EPYC).", "r²SCAN single point (6 atoms, 1,152 k-points): 14 s on 4 vCPUs (AMD EPYC).", "Together these used 7.1 vCPU-minutes."]}}